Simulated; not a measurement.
{"formula": "Tl2Ag2CdF6", "space_group": "C2/m", "property": "effective masses", "method": {"name": "r²SCAN without spin–orbit coupling or phonons, as the bare bands' conductivity masses, averaged over each edge's carriers at 300 K", "program": "The DFT code and BoltzTraP2 26.3.1", "known_error": "In our tests against HSE06 with spin–orbit coupling, r²SCAN's mean masses were 8% off for the electrons of 12 semiconductors and 13% off for the holes of nine, which were mostly too light."}, "notes": ["A carrier's mass is the harmonic mean over directions.", "The distance to the next band is the least at one k-point, among the states within 0.1 eV of the edge.", "Spin–orbit coupling on its heavy atoms can change the masses markedly.", "Coordinates of k are in the reciprocal axes of the conventional cell.", "The remaining notes are on the crystal's structure and ground state.", "r²SCAN puts Cu's and Ag's filled d levels too high, so such a compound's gap is typically 1 to 2 eV too narrow, and can close."], "caution": "The crystal's structure or ground state is in some doubt; see the notes after the results.", "values": {"electron_mass_mₑ": 1.1, "electron_masses_by_direction_mₑ": {"at 2° from the normal to the bc plane": 0.72, "along b": 1.0, "at 2° from c": 2.3}, "electron_density_of_states_mass_mₑ": 1.7, "effective_density_of_conduction_states_at_300_K_per_cm3": 5.4e+19, "conduction_bottom_at": "zone-boundary point k = (1, 0, 0)", "distance_to_the_next_conduction_band_eV": 0.59, "hole_mass_mₑ": 2.0, "hole_masses_by_direction_mₑ": {"at 6° from a": 0.84, "along b": 5.9, "at 6° from the normal to the ab plane": 7.1}, "hole_density_of_states_mass_mₑ": 4.5, "effective_density_of_valence_states_at_300_K_per_cm3": 2.4e+20, "valence_top_at": "near k = (0.99, 0.37, −0.52)", "distance_to_the_next_valence_band_eV": 0.37}, "structure": {"cell": {"a": 11.367, "b": 5.795, "c": 7.199, "beta": 123.32}, "sites": [["Tl", "4i", 0.2349, 0, 0.7837], ["Ag", "4i", 0.4199, 0, 0.5997], ["Cd", "2a", 0, 0, 0], ["F", "4i", 0.2141, 0, 0.2987], ["F", "8j", 0.0829, 0.2552, 0.8652]], "relaxed_in": "r²SCAN", "starting_structure": "a calculated one from the Alexandria database"}, "ground_state": {"method": "r²SCAN", "program": "dft", "energy_above_hull_meV_per_atom": 61, "magnetic_order": "none"}, "notes_on_the_results": {"notes": ["The remaining notes are on the crystal's structure and ground state.", "Started from a learned potential's guess instead, DFT relaxes the crystal into another form, with space group C2/m and 17.43 Å³ per atom, which is 4 meV per atom lower."]}, "run_times": {"this_property": ["r²SCAN single point with band energies, 2 runs (11 atoms, 48 k-points): 7 s (bands at 1 k-point) and 12 s (bands at 82 k-points) on 4 vCPUs (Intel Xeon).", "r²SCAN single point with band energies, 4 runs (11 atoms, 48 k-points): from 10 s (bands at 272 k-points) to 16 s (bands at 320 k-points) on 16 vCPUs (Intel Xeon), summing to 55 s.", "BoltzTraP2, band interpolation and Boltzmann transport (11 atoms, 3 bands, 599 irreducible k-points): 5 s on 4 vCPUs (AMD EPYC).", "Together these used 16 vCPU-minutes."]}}